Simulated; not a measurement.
{"formula": "RbLa2CoO5", "space_group": "P4/mbm", "property": "band gap", "method": {"name": "HSE06, without phonons or spin–orbit coupling", "program": "dft", "known_error": "In our tests on 44 magnetic insulators of 3d metals, HSE06 missed the measured gap, mostly an edge of absorption, by 0.7 eV on average, and was usually too wide."}, "notes": ["Excitations within a partly filled d shell can absorb light far below this gap.", "The remaining notes are on the crystal's structure and ground state.", "r²SCAN+U can choose the wrong magnetic order, or give one to a crystal that really has none."], "caution": "The crystal's structure or ground state is in some doubt; see the notes after the results.", "values": {"band_gap_eV": 3.16, "gap_type": "direct", "valence_top_at": "Γ", "conduction_bottom_at": "Γ", "least_direct_gap_eV": 3.16, "sizes_of_the_largest_moments_within_atomic_spheres_μB": {"Co": 1.72}}, "structure": {"cell": {"a": 6.921, "c": 5.741}, "sites": [["Rb", "2a", 0, 0, 0], ["La", "4h", 0.1809, 0.6809, 0.5], ["Co", "2d", 0, 0.5, 0], ["O", "2b", 0, 0, 0.5], ["O", "8k", 0.3728, 0.8728, 0.2358]], "relaxed_in": "r²SCAN+U (U = 2.3 eV on Co)", "starting_structure": "a calculated one from the Alexandria database"}, "ground_state": {"method": "r²SCAN+U", "program": "dft", "energy_above_hull_meV_per_atom": 21, "band_gap_eV": 2.28, "magnetic_order": "ferromagnetic", "kind_of_order_is_decided_in_this_method": false}, "notes_on_the_results": {"notes": ["Both edges belong to the minority spin.", "The remaining notes are on the crystal's structure and ground state.", "The magnetic order is undecided, since the lowest states are too close to rank with confidence."]}, "run_times": {"this_property": ["HSE06 single point with band energies (18 atoms, 36 k-points, bands at 8 k-points, spin-polarised): 77 s on 16 vCPUs (Intel Xeon)."]}}